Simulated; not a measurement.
{"title": "Infrared bands before and after a step. First ligand exchange, on amorphous HfO₂ with 6.7 OH per nm²: MoO₂Cl₂ binds at O–H and loses Cl as HCl", "sort": "first ligand exchange", "process": "Steps of this sort occur in a precursor's half-cycle of atomic layer deposition. These molecules and this surface are one of many combinations that were calculated for comparison, and need not be a working process.", "equation": "O–H* + MoO₂Cl₂ → O–MoO₂Cl* + HCl", "notation": "A star marks what is bound to the surface.", "surface": "amorphous HfO₂ with 6.7 OH per nm²", "molecules": ["MoO₂Cl₂, dichlorodioxomolybdenum", "HCl, hydrogen chloride"], "series": [{"series": "on several surfaces: MoO₂Cl₂ binds at X–H and loses Cl as HCl", "what_changes": "the surface", "here": "amorphous HfO₂ with 6.7 OH per nm²"}], "method": {"structures": "The slab was cut from a glass that the learned potential PET-MAD-S 1.6 quenched from the melt, and that r²SCAN+rVV10 relaxed to zero stress. Its lower part is held, and carries three split water molecules. That potential placed the water, and annealed the slab, and r²SCAN+rVV10 then chose among several forms. This is one patch of 1.2 nm² of one glass, whose sites differ from each other and from other patches'. A learned potential (or in a few steps a rule) proposed the step's product, and r²SCAN+rVV10 in our DFT code relaxed it and the surface before the step. Lower forms may exist. The periodic cell is 11.05 by 10.82 Å at 92°, with about 10 Å of vacuum along z. For this record each method relaxed all but the 49 held atoms again, in that same cell, by our quasi-Newton optimiser on VASP's forces, to 0.015 eV/Å unless a doubt says otherwise.", "dft": "Plane-wave PAW DFT in VASP 6.6.1, with a cutoff of 520 eV, the Γ point alone, Gaussian smearing of 0.01 eV, a dipole correction, and no spin unless a note says so. A value is r²SCAN+rVV10's unless it names another method.", "vibrations": "Each method's force constants are from central differences of its forces, at ±0.03 Å, or ±0.015 Å for an H on C, N, O, F or another H. Only the atoms whose positions are listed move: the added and the reacting groups, some other groups whose bond to H the step stretches, shortens or turns, and some of the atoms that hold them. The others are held in place, and atoms that a translation of the slab relates share their constants.", "bands": "A band gathers nearby modes with one assignment, and gives their summed intensity and their mean wavenumber, weighted by the intensities of r²SCAN+rVV10's modes. Another method's modes, and those with every moving H replaced by D, are matched by overlap, and left out where that is poor. Modes under 300 cm⁻¹ aren't given, nor the slab's own, nor most that are dark because like groups move out of phase. A band's coupling is the kinetic energy that the held neighbours would have as free masses, as a share of its own. It's stated from 4%, where the band is less sure, and the band is left out from 8%, or from 30% for a ligand's own motion. Some that are given still lie among the slab's own phonons, and would mix with them.", "assignments": "Our code makes the assignments, by each bond's share of the potential energy and the bends' kinetic energies. Shares are rough for bends, and for bonds in a ring or a bridge, so a name with a share under half is unsure too. “On” lists a group's bonded neighbours, and a dash says nothing of a bond's order. Symmetric and antisymmetric compare a bridge's bonds to like atoms, and otherwise the like bonds of the atom that is named first. A skeletal bend changes the directions of the named atom's bonds to heavy atoms. Its share is scaled down above 1100 cm⁻¹, where such motion is mostly recoil. A group is called hydrogen-bonded if its H points towards a C, N, O or F within 2.2 Å, and weakly so within 2.6 Å. Those limits are 2.3 and 2.9 Å for a heavier chalcogen or halogen, and 1.8 and 2.05 Å for a hydride. A force constant is the Cartesian one between the bond's two atoms, along the bond, and not a valence one.", "intensities": "An intensity is the usual double-harmonic one, per mole of cells, for only the named directions of the field. The normal one is from the slope of the whole cell's dipole, so it includes the slab's screening, and is that for a field in the vacuum. That slope is found from the forces in fields of ±0.1 V/Å in PBEsol, and otherwise from the displacements. The in-plane one sums both directions, from PBEsol's Born charges by perturbation theory, with no dipole correction. These are rough on so few k-points, and what their sum misses zero by is taken off the slab's own heavy atoms.", "anharmonicity": "“With anharmonicity” is an estimate for stretches of H, which takes each bond as a Morse oscillator whose exponent is from DFT's forces at ±0.06 Å, with one exponent for all of a carbon's H. It's rough for hydrogen-bonded groups."}, "known_errors": ["Against 27 measured bands of groups on oxides and nitrides, mostly as powders or films, r²SCAN+rVV10's wavenumbers (with anharmonicity for stretches of H, and otherwise harmonic) are a median 1.5% off, or 27 cm⁻¹, with 11 too high. 25 are within 6%, and the worst is 9% off. Of 24 differences of 20 cm⁻¹ or more between like bands, 19 have the right sign, and their median error is 60%. 2 more measured bands couldn't be matched with a calculated one. 1 hadn't finished, and couldn't turn the verdict. That missed our marks, which were a median of 2.5%, nine in ten within 6%, four signs in five, and differences to 50%.", "Intensities weren't checked on surfaces. In 21 measured bands of 8 small gases, r²SCAN+rVV10's are a median 18% off, and lie between 0.7 and 1.6 times the measured ones, which are themselves unsure by 10 to 20%.", "The former's intensities of over 10 km/mol changed by a median of under 1% (at most 87%).", "The former's intensities of over 10 km/mol changed by a median 3% (at most 25%).", "Wavenumbers are unscaled, and are for this one structure at rest, with its periodic images moving in phase. Overtones, Fermi resonances, line widths, temperature, other conformers and sites, and coupling to groups that are held are all left out."], "before_the_step": {"moving_atoms": "Hf₂H₅O₅", "modes_given": "14 of 36", "bands": [{"assignment": "O–H stretch of OH on Hf", "at": "O103", "modes": 1, "harmonic_per_cm": {"r²SCAN+rVV10": 3841, "rev-vdW-DF2": 3722, "PBEsol": 3747}, "with_anharmonicity_per_cm": 3654, "harmonic_with_D_per_cm": 2797, "bond_Å": {"r²SCAN+rVV10": 0.959, "rev-vdW-DF2": 0.969, "PBEsol": 0.969}, "force_constant_eV_per_Å2": 50.8}, {"assignment": "O–H stretch of OH on two Hf", "at": "O82 O94", "modes": 2, "harmonic_per_cm": {"r²SCAN+rVV10": 3813, "rev-vdW-DF2": 3685, "PBEsol": 3699}, "range_per_cm": [3807, 3816], "with_anharmonicity_per_cm": 3626, "harmonic_with_D_per_cm": 2776, "bond_Å": {"r²SCAN+rVV10": 0.961, "rev-vdW-DF2": 0.972, "PBEsol": 0.972}, "force_constant_eV_per_Å2": 49.6}, {"assignment": "O–H stretch of hydrogen-bonded OH on Hf", "at": "O100", "modes": 1, "harmonic_per_cm": {"r²SCAN+rVV10": 3646, "rev-vdW-DF2": 3514, "PBEsol": 3473}, "with_anharmonicity_per_cm": 3440, "harmonic_with_D_per_cm": 2655, "bond_Å": {"r²SCAN+rVV10": 0.97, "rev-vdW-DF2": 0.981, "PBEsol": 0.985}, "force_constant_eV_per_Å2": 45.8, "hydrogen_bond": "2.19 Å from H to O"}, {"assignment": "O–H stretch of hydrogen-bonded OH on two Hf", "at": "O77", "modes": 1, "harmonic_per_cm": {"r²SCAN+rVV10": 3528, "rev-vdW-DF2": 3329, "PBEsol": 3331}, "with_anharmonicity_per_cm": 3313, "harmonic_with_D_per_cm": 2570, "bond_Å": {"r²SCAN+rVV10": 0.978, "rev-vdW-DF2": 0.993, "PBEsol": 0.994}, "force_constant_eV_per_Å2": 43.0, "hydrogen_bond": "2.18 Å from H to O"}, {"assignment": "bend of OH on two Hf", "at": "O77", "modes": 1, "harmonic_per_cm": {"r²SCAN+rVV10": 929, "rev-vdW-DF2": 941, "PBEsol": 941}, "harmonic_with_D_per_cm": 691}, {"assignment": "bend of OH on Hf", "at": "O100", "modes": 1, "harmonic_per_cm": {"r²SCAN+rVV10": 822, "rev-vdW-DF2": 818, "PBEsol": 833}, "harmonic_with_D_per_cm": 612}, {"assignment": "bend of OH on two Hf", "at": "O82", "modes": 1, "harmonic_per_cm": {"r²SCAN+rVV10": 794, "rev-vdW-DF2": 771, "PBEsol": 773}, "harmonic_with_D_per_cm": 596}, {"assignment": "bend of OH on two Hf", "at": "O94", "modes": 1, "harmonic_per_cm": {"r²SCAN+rVV10": 759, "rev-vdW-DF2": 742, "PBEsol": 726}, "harmonic_with_D_per_cm": 617}, {"assignment": "bend of OH on two Hf", "at": "O77", "modes": 1, "harmonic_per_cm": {"r²SCAN+rVV10": 722, "rev-vdW-DF2": 740, "PBEsol": 745}, "harmonic_with_D_per_cm": 527}, {"assignment": "torsion of OH on Hf", "at": "O100", "share_percent": 79, "modes": 1, "harmonic_per_cm": {"r²SCAN+rVV10": 676, "rev-vdW-DF2": 670, "PBEsol": 706}, "harmonic_with_D_per_cm": 472}, {"assignment": "Hf–O stretch of OH on Hf", "at": "O100 O103", "share_percent": 62, "mixed_with": "bend of OH on Hf (15%)", "modes": 2, "harmonic_per_cm": {"r²SCAN+rVV10": 570, "rev-vdW-DF2": 546, "PBEsol": 557}, "range_per_cm": [543, 575], "bond_Å": {"r²SCAN+rVV10": 2.01, "rev-vdW-DF2": 2.023, "PBEsol": 2.013}, "force_constant_eV_per_Å2": 14.5}, {"assignment": "symmetric Hf–O stretch of OH on two Hf", "at": "O94", "share_percent": 50, "mixed_with": "Hf–O stretch of OH on Hf (26%)", "coupling_percent": 6, "modes": 1, "harmonic_per_cm": {"r²SCAN+rVV10": 523, "rev-vdW-DF2": 504, "PBEsol": 512}, "harmonic_with_D_per_cm": 480, "bond_Å": {"r²SCAN+rVV10": 2.113, "rev-vdW-DF2": 2.123, "PBEsol": 2.109}, "force_constant_eV_per_Å2": 8.0}], "strongest_left_out_for_their_coupling": ["antisymmetric Hf–O stretch of OH on two Hf", "symmetric Hf–O stretch of OH on two Hf", "bend of OH on two Hf", "torsion of OH on Hf", "Hf–O stretch of OH on two Hf"], "agreement": "rev-vdW-DF2's wavenumbers lie a mean 2.2% below r²SCAN+rVV10's, and it agrees on the order of 23 of 23 pairs of bands 20 to 200 cm⁻¹ apart. PBEsol's wavenumbers lie a mean 1.4% below r²SCAN+rVV10's, and it agrees on the order of 22 of 23 pairs of bands 20 to 200 cm⁻¹ apart.", "positions_Å": "Hf55 4.19 4.67 15.54; Hf71 7.42 6.70 14.12; O77 6.25 10.70 15.45; O82 3.42 -0.14 15.45; O94 2.96 6.45 15.91; H95 3.18 6.91 16.72; H96 2.81 -0.08 16.20; O100 6.64 7.65 15.70; H101 6.05 7.14 16.28; O103 4.91 5.53 17.23; H104 5.66 5.20 17.73; H105 6.15 9.77 15.74"}, "after_the_step": {"moving_atoms": "Hf₂MoH₄O₇Cl", "modes_given": "17 of 45", "bands": [{"assignment": "O–H stretch of OH on two Hf", "at": "O82", "modes": 1, "harmonic_per_cm": {"r²SCAN+rVV10": 3805, "rev-vdW-DF2": 3675, "PBEsol": 3702}, "with_anharmonicity_per_cm": 3618, "harmonic_with_D_per_cm": 2770, "bond_Å": {"r²SCAN+rVV10": 0.962, "rev-vdW-DF2": 0.973, "PBEsol": 0.972}, "force_constant_eV_per_Å2": 49.4}, {"assignment": "O–H stretch of OH on Hf and Mo", "at": "O100", "modes": 1, "harmonic_per_cm": {"r²SCAN+rVV10": 3718, "rev-vdW-DF2": 3581, "PBEsol": 3588}, "with_anharmonicity_per_cm": 3525, "harmonic_with_D_per_cm": 2706, "bond_Å": {"r²SCAN+rVV10": 0.967, "rev-vdW-DF2": 0.979, "PBEsol": 0.979}, "force_constant_eV_per_Å2": 47.3}, {"assignment": "O–H stretch of hydrogen-bonded OH on two Hf", "at": "O77", "modes": 1, "harmonic_per_cm": {"r²SCAN+rVV10": 3661, "rev-vdW-DF2": 3450, "PBEsol": 3380}, "with_anharmonicity_per_cm": 3460, "harmonic_with_D_per_cm": 2664, "bond_Å": {"r²SCAN+rVV10": 0.97, "rev-vdW-DF2": 0.985, "PBEsol": 0.99}, "force_constant_eV_per_Å2": 45.5, "hydrogen_bond": "2.15 Å from H to O"}, {"assignment": "O–H stretch of hydrogen-bonded OH on two Hf", "at": "O94", "modes": 1, "harmonic_per_cm": {"r²SCAN+rVV10": 3585, "rev-vdW-DF2": 3419, "PBEsol": 3298}, "with_anharmonicity_per_cm": 3364, "harmonic_with_D_per_cm": 2611, "bond_Å": {"r²SCAN+rVV10": 0.972, "rev-vdW-DF2": 0.984, "PBEsol": 0.992}, "force_constant_eV_per_Å2": 44.0, "hydrogen_bond": "2.26 Å from H to Cl"}, {"assignment": "Mo–O stretch of O on Mo", "at": "O108", "modes": 1, "harmonic_per_cm": {"r²SCAN+rVV10": 1017, "rev-vdW-DF2": 984, "PBEsol": 1002}, "harmonic_with_D_per_cm": 1017, "bond_Å": {"r²SCAN+rVV10": 1.68, "rev-vdW-DF2": 1.692, "PBEsol": 1.684}, "force_constant_eV_per_Å2": 50.5}, {"assignment": "bend of OH on two Hf", "at": "O94", "modes": 1, "harmonic_per_cm": {"r²SCAN+rVV10": 905, "rev-vdW-DF2": 900, "PBEsol": 924}, "harmonic_with_D_per_cm": 671}, {"assignment": "symmetric Mo–O stretch of O on Hf and Mo", "at": "O103 O107", "share_percent": 47, "mixed_with": "bend of OH on two Hf (23%)", "modes": 2, "harmonic_per_cm": {"r²SCAN+rVV10": 856, "rev-vdW-DF2": 853}, "range_per_cm": [848, 861], "by_field_per_cm": {"normal": 860, "in_plane": 855}, "bond_Å": {"r²SCAN+rVV10": 1.787, "rev-vdW-DF2": 1.796, "PBEsol": 1.788}, "force_constant_eV_per_Å2": 30.3}, {"assignment": "bend of OH on Hf and Mo", "at": "O100", "share_percent": 58, "mixed_with": "bend of OH on two Hf (33%)", "modes": 1, "harmonic_per_cm": {"r²SCAN+rVV10": 819, "rev-vdW-DF2": 811}, "harmonic_with_D_per_cm": 628}, {"assignment": "bend of OH on two Hf", "at": "O82", "modes": 1, "harmonic_per_cm": {"r²SCAN+rVV10": 802, "rev-vdW-DF2": 791, "PBEsol": 788}, "harmonic_with_D_per_cm": 604}, {"assignment": "antisymmetric Mo–O stretch of O on Hf and Mo", "at": "O103 O107", "modes": 1, "harmonic_per_cm": {"r²SCAN+rVV10": 789, "rev-vdW-DF2": 766, "PBEsol": 779}, "harmonic_with_D_per_cm": 800, "bond_Å": {"r²SCAN+rVV10": 1.787, "rev-vdW-DF2": 1.798, "PBEsol": 1.789}, "force_constant_eV_per_Å2": 29.6}, {"assignment": "bend of OH on two Hf", "at": "O77", "share_percent": 54, "mixed_with": "bend of OH on Hf and Mo (42%)", "modes": 1, "harmonic_per_cm": {"r²SCAN+rVV10": 711, "rev-vdW-DF2": 713, "PBEsol": 729}, "harmonic_with_D_per_cm": 528}, {"assignment": "bend of OH on two Hf", "at": "O94", "share_percent": 73, "modes": 1, "harmonic_per_cm": {"r²SCAN+rVV10": 590, "rev-vdW-DF2": 593, "PBEsol": 644}}, {"assignment": "Hf–O stretch of O on Hf and Mo", "at": "O107", "share_percent": 25, "mixed_with": "Mo–O stretch of OH on Hf and Mo (22%); Hf–O stretch of OH on Hf and Mo (19%)", "modes": 1, "harmonic_with_D_per_cm": 533, "bond_Å": {"r²SCAN+rVV10": 2.151, "rev-vdW-DF2": 2.157, "PBEsol": 2.142}, "force_constant_eV_per_Å2": 3.8}, {"assignment": "Hf–O stretch of OH on two Hf", "at": "O94", "coupling_percent": 7, "modes": 1, "harmonic_per_cm": {"r²SCAN+rVV10": 516, "rev-vdW-DF2": 505, "PBEsol": 519}, "bond_Å": {"r²SCAN+rVV10": 2.121, "rev-vdW-DF2": 2.132, "PBEsol": 2.116}, "force_constant_eV_per_Å2": 7.0}, {"assignment": "Hf–O stretch of O on Hf and Mo", "at": "O107", "share_percent": 45, "modes": 1, "harmonic_per_cm": {"r²SCAN+rVV10": 502, "rev-vdW-DF2": 489, "PBEsol": 499}, "bond_Å": {"r²SCAN+rVV10": 2.15, "rev-vdW-DF2": 2.156, "PBEsol": 2.143}, "force_constant_eV_per_Å2": 3.8}, {"assignment": "Hf–O stretch of OH on Hf and Mo", "at": "O100", "share_percent": 50, "mixed_with": "skeletal bend at Mo on Cl and four O (16%); Hf–O stretch of O on Hf and Mo (16%)", "coupling_percent": 7, "modes": 1, "harmonic_per_cm": {"r²SCAN+rVV10": 393, "rev-vdW-DF2": 375, "PBEsol": 367}, "harmonic_with_D_per_cm": 374, "normal_intensity_km_per_mol": {"r²SCAN+rVV10": 0.6, "rev-vdW-DF2": 2.1, "PBEsol": 0.2}, "bond_Å": {"r²SCAN+rVV10": 2.214, "rev-vdW-DF2": 2.251, "PBEsol": 2.266}, "force_constant_eV_per_Å2": 4.1}], "strongest_left_out_for_their_coupling": ["bend of OH on two Hf", "antisymmetric Hf–O stretch of OH on two Hf", "skeletal bend at Mo on Cl and four O", "symmetric Hf–O stretch of OH on two Hf", "Hf–O stretch of O on Hf and Mo"], "agreement": "rev-vdW-DF2's wavenumbers lie a mean 2.2% below r²SCAN+rVV10's, and it agrees on the order of 34 of 34 pairs of bands 20 to 200 cm⁻¹ apart. PBEsol's wavenumbers lie a mean 1.0% below r²SCAN+rVV10's, and it agrees on the order of 24 of 24 pairs of bands 20 to 200 cm⁻¹ apart.", "positions_Å": "Hf55 4.15 4.64 15.48; Hf71 7.45 6.68 14.19; O77 6.29 10.86 15.53; O82 3.17 10.64 15.43; O94 2.99 6.43 15.89; H95 3.17 7.01 16.65; H96 2.74 10.47 16.27; O100 6.12 7.94 15.44; H101 5.23 8.24 15.21; O103 5.12 5.42 17.22; H105 6.15 10.01 15.98; Mo106 6.22 6.83 17.25; O107 7.65 6.32 16.30; O108 6.88 7.04 18.78; Cl110 4.50 8.51 17.71"}, "difference_spectrum": {"about": "r²SCAN+rVV10's harmonic spectrum of the moving groups alone, after the step less before, for a field along the normal, with Gaussian lines 20 cm⁻¹ wide at half height. These are its largest peaks above 1080 cm⁻¹ that come from the bands given, each as the km/mol of one line of the same height. A band that only shifts makes a loss beside a gain, though one of the two can be too low or too weak to be listed. Gases aren't included. Nor are any groups that were held, whose intensities can change by as much or more, as an adsorbate screens or turns them.", "peaks": [{"per_cm": 3817, "mostly": "O–H stretch of OH on two Hf"}, {"per_cm": 3796, "mostly": "O–H stretch of OH on two Hf"}, {"per_cm": 3718, "mostly": "O–H stretch of OH on Hf and Mo"}, {"per_cm": 3663, "mostly": "O–H stretch of hydrogen-bonded OH on two Hf"}, {"per_cm": 3644, "mostly": "O–H stretch of hydrogen-bonded OH on Hf"}, {"per_cm": 3585, "mostly": "O–H stretch of hydrogen-bonded OH on two Hf"}, {"per_cm": 3528, "mostly": "O–H stretch of hydrogen-bonded OH on two Hf"}], "held_groups": "By PBEsol's forces in fields of ±0.1 V/Å, and with each bond as a local mode, the held bonds' stretches' summed normal intensity goes from 294 to 354 km/mol for 3 O–H."}, "run_times": ["r²SCAN+rVV10 relaxation in VASP, after a rough warm-up in PBEsol, 2 runs (105 to 108 atoms): 1,947 to 3,569 s each on 32 vCPUs (AMD EPYC, Intel Xeon).", "r²SCAN+rVV10 force constants and dipole derivatives by finite differences in VASP, after a rough warm-up in PBEsol, 12 runs (105 to 108 atoms): 1,645 to 10,442 s each on 32 vCPUs (AMD EPYC, Intel Xeon).", "rev-vdW-DF2 relaxation in VASP, after a rough warm-up in PBEsol, 2 runs (105 to 108 atoms): 3,749 to 4,489 s each on 16 vCPUs (AMD EPYC).", "rev-vdW-DF2 force constants and dipole derivatives by finite differences in VASP, after a rough warm-up in PBEsol, 10 runs (105 to 108 atoms): 1,565 to 11,396 s each on 16 vCPUs (AMD EPYC, Intel Xeon).", "PBEsol relaxation in VASP, after a rough warm-up in PBEsol, 2 runs (105 to 108 atoms): 1,474 to 2,187 s each on 16 vCPUs (AMD EPYC).", "PBEsol force constants and dipole derivatives by finite differences in VASP, after a rough warm-up in PBEsol, 10 runs (105 to 108 atoms): 730 to 4,334 s each on 16 vCPUs (AMD EPYC).", "PBEsol Born charges by perturbation theory in VASP, after a rough warm-up in PBEsol, 2 runs (105 to 108 atoms): 2,100 to 2,926 s each on 16 vCPUs (AMD EPYC).", "PBEsol forces in two fields along the normal in VASP, after a rough warm-up in PBEsol, 2 runs (105 to 108 atoms): 536 to 791 s each on 16 vCPUs (AMD EPYC)."]}